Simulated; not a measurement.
{"formula": "Pb3BiV3O12", "space_group": "Cc", "property": "an insulator's quasiparticle gap, as photoemission measures it", "method": {"name": "G₀W₀, starting from the crystal as relaxed in r²SCAN", "program": "dft", "settings": {"start": "PBE"}, "as_run": ["G₀W₀ from PBE, by the DFT code, on the structure that r²SCAN relaxed in the DFT code, with the screening's full dependence on frequency and without spin–orbit coupling or phonons."], "by_quantity": ["band gap, least direct gap: G₀W₀ from PBE"], "in_general": "One step of many-body perturbation theory corrects a starting functional's band edges for screened exchange and correlation. Excitons, phonons and spin–orbit coupling, which usually lower absorption edges, are left out. Started from r²SCAN it averaged 0.1 eV above 24 simple solids' measured gaps, and started from HSE06 0.3, scattering by 0.2. Those tests extrapolated the basis, where this calculation takes the DFT code's correction for it, and their errors needn't hold where compact d or f levels form a band edge. The DFT code calculates the quasiparticle levels. Our own scripts extrapolate them in k-points, apply the DFT code's correction for the incomplete basis, interpolate the corrections onto the crystal's denser bands, and for heavy atoms may estimate spin–orbit coupling from its effect in r²SCAN.", "caveats": ["One step of GW depends on its start. From PBE it usually leaves gaps too narrow, most with shallow filled d levels, or where it more than doubles PBE's gap.", "The real crystal is cubic, with Pb and Bi mixed on one site. This is an ordered model of it."]}, "notes": ["G₀W₀ from PBE, by the DFT code, on the structure that r²SCAN relaxed in the DFT code, with the screening's full dependence on frequency and without spin–orbit coupling or phonons."], "caution": "Some of these results are doubtful; see the notes after them.", "values": {"band_gap_by_G₀W₀_from_PBE_in_eV": 4.16, "least_direct_gap_by_G₀W₀_from_PBE_in_eV": 4.26, "excess_of_the_least_direct_gap_over_the_band_gap_by_G₀W₀_from_PBE_in_eV": 0.11}, "structure": {"cell": {"a": 10.793, "b": 15.259, "c": 9.339, "beta": 125.29}, "sites": [["Pb", "4a", 0, -0.0011, 0], ["Pb", "4a", 0.0828, 0.4217, 0.3463], ["Pb", "4a", 0.0958, 0.2506, 0.6848], ["Bi", "4a", 0.3375, 0.1646, 0.3456], ["V", "4a", 0.2526, 0.3719, 0.0987], ["V", "4a", 0.3135, 0.0628, 0.9693], ["V", "4a", 0.4429, 0.3104, 0.7148], ["O", "4a", 0.0514, 0.1165, 0.1912], ["O", "4a", 0.068, 0.3469, 0.9228], ["O", "4a", 0.1491, 0.0799, 0.7709], ["O", "4a", 0.2529, 0.3288, 0.5703], ["O", "4a", 0.2594, 0.4041, 0.2769], ["O", "4a", 0.2826, 0.0776, 0.1304], ["O", "4a", 0.3141, 0.4564, 0.037], ["O", "4a", 0.3626, 0.2798, 0.1536], ["O", "4a", 0.3806, 0.0427, 0.4876], ["O", "4a", 0.4449, 0.1335, 0.9941], ["O", "4a", 0.4794, 0.2067, 0.6742], ["O", "4a", 0.4879, 0.3211, 0.9214]], "relaxed_in": "r²SCAN", "starting_structure": "a calculated one from the Materials Project"}, "notes_on_the_results": {"notes": ["Band gap by G₀W₀: 4.16 eV, indirect, from the zone-boundary point k = (1, 0, −0.5) to the zone-boundary point k = (0, 0, 0.5). The least direct gap is 4.26 eV, at a point near k = (0.03, 1, −0.43). In r²SCAN the conduction-band bottom is at a point near k = (0, 0.5, 0), where G₀W₀'s band is too near its own bottom to tell which is lower. Here k is in the reciprocal axes of the conventional cell.", "In PBE, G₀W₀'s two edge states lie 2.61 eV apart. With bare exact exchange in place of PBE's exchange and correlation they would lie 13.0 eV apart, so screening takes back 8.9 eV. The quasiparticles' weights Z are 0.75 at the top and 0.73 at the bottom.", "Convergence: 8 k-points, with the screening and the empty bands cut off at 100 eV, give an unconverged 4.44 eV between the final edge states. Extrapolating the mesh, from 4 and 8 points, changes that by −0.02 eV. The DFT code's own correction for the incomplete basis, taken from two further runs on that finer mesh, one without it and one with it and with the program's own choice of bands and screening cutoff, changes those states' separation by −0.27 eV. The numerical error is about ±0.25 eV, mostly from the basis. That error's share from the basis isn't measured for this crystal, but is taken as 40% of the correction, and at least 0.25 eV.", "The compact d levels of V converge very slowly with the basis in GW, so where they form a band edge, the gap rests on the DFT code's correction for that basis, and may be off by a few tenths of an eV. But its accuracy isn't established for V, where the error may be larger. Spin–orbit coupling narrows r²SCAN's gap by 0.24 eV."], "on_the_method": {"caveats": ["The compact d levels of V converge very slowly with the basis in GW, so where they form a band edge, the gap rests on the DFT code's correction for that basis, and may be off by a few tenths of an eV. But its accuracy isn't established for V, where the error may be larger.", "The numerical error is about ±0.25 eV, mostly from the basis. That error's share from the basis isn't measured for this crystal, but is taken as 40% of the correction, and at least 0.25 eV."], "uncertainty_of_the_calculation": {"band gap": "0.25 eV"}}}, "run_times": {"this_calculation": ["G₀W₀@PBE quasiparticle energies with their ground state (38 atoms, 4 k-points, 1,593 bands, 100 eV screening cutoff): 7.2 min on 16 vCPUs (AMD EPYC).", "G₀W₀@PBE quasiparticle energies with their ground state (38 atoms, 2×2×2 k-mesh, 1,593 bands, 100 eV screening cutoff): 35 min on 60 vCPUs (AMD EPYC).", "G₀W₀@PBE quasiparticle energies without the basis correction, with their ground state (38 atoms, 2×2×2 k-mesh, 1,593 bands, 100 eV screening cutoff): 2.5 min on 16 vCPUs (Intel Xeon).", "G₀W₀@PBE quasiparticle energies with the basis correction, with their ground state (38 atoms, 2×2×2 k-mesh, 1,007 bands, 101 eV screening cutoff): 2.6 min on 16 vCPUs (Intel Xeon).", "r²SCAN single point with band energies, 2 runs (38 atoms, 3×3×3 k-mesh): 19 s (bands at 1 k-point) and 19 s (bands at 2 k-points) on 16 vCPUs (AMD EPYC).", "r²SCAN+SOC single point with band energies (38 atoms, 3×3×3 k-mesh, with a search for the band edges over many further k-points): 91 s on 16 vCPUs (AMD EPYC).", "Together these used 39 vCPU-hours."]}}